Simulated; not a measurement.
{"formula": "AgZrCl5", "space_group": "C2/c", "property": "relaxed structure and formation energy", "method": {"name": "r²SCAN+rVV10", "program": "dft", "known_error": "On layered crystals in our tests, it missed measured formation enthalpies by 0.08 eV per atom and volumes by 1.9% on average. Its competing phases and elements may have used any of our builds. Put on one zero, their energies agreed within 0.13 meV per atom in nine of ten, but about one magnetic run in fifty ended in another state."}, "notes": ["The hull is built from a list of measured and predicted phases of these elements, in the same method. Most of those were relaxed by a learned potential and then loosely by DFT, which in a few left the potential's cell as it was.", "In our tests the cohesive energies of 22 transition metals missed by 0.4 eV per atom on average, and a compound carries its elements' errors in proportion.", "A label such as Cl1 counts that element's sites, in the structure's order.", "The formation energy is relative to fcc Ag, ω-Zr (lower in r²SCAN+rVV10 than its usual form) and Cl₂ molecules.", "Our list of phases has no other structure of this formula, so none was compared.", "r²SCAN+rVV10 puts Cu's and Ag's filled d levels too high, so such a compound's gap is typically 1 to 2 eV too narrow, and can close."], "caution": "Some of these results are doubtful; see the notes after them.", "values": {"formation_energy_eV_per_atom": -1.668, "energy_above_hull_meV_per_atom": 72, "cohesive_energy_eV_per_atom": 3.91, "band_gap_eV": 2.73, "gap_is_direct": false, "least_direct_gap_eV": 2.76, "density_g_per_cm3": 3.53, "volume_Å3_per_atom": 25.27, "magnetic_order": "none", "dimensions_of_bonding": 2, "is_polar": false, "nearest_neighbours_Å": {"Zr–Cl": 2.4, "Ag–Cl": 2.48}, "neighbours": {"Ag": "3 Cl (2 at 2.48 and 1 at 2.63 Å) [AgCl₃ trigonal plane]", "Zr": "6 Cl (2 at 2.40, 2 at 2.46 and 2 at 2.60 Å) [ZrCl₆ octahedron, angles 86 to 94°]", "Cl1": "2 Zr at 2.60 Å and 1 Ag at 2.63 Å", "Cl2": "1 Zr at 2.46 Å and 1 Ag at 2.48 Å (Zr–Cl–Ag 107°)", "Cl3": "1 Zr at 2.40 Å"}, "shortest_distances_of_other_pairs_Å": {"Ag–Zr": 3.97}, "lowest_mixture_of_other_formulas": [{"formula": "Ag2ZrCl6", "space_group": "P2_1/c", "share_of_atoms": 0.643, "formation_energy_eV_per_atom": -1.506, "structure_is_from": "Alexandria"}, {"formula": "ZrCl4", "space_group": "P2/c", "share_of_atoms": 0.357, "formation_energy_eV_per_atom": -2.161, "structure_is_from": "the Materials Project"}], "energy_above_that_mixture_meV_per_atom": 72}, "structure": {"cell": {"a": 11.835, "b": 6.612, "c": 9.808, "beta": 112.79}, "sites": [["Ag", "4e", 0, 0.4727, 0.25], ["Zr", "4a", 0, 0, 0], ["Cl", "4e", 0, 0.8711, 0.25], ["Cl", "8f", 0.1104, 0.3137, 0.495], ["Cl", "8f", 0.1915, 0.1659, 0.1324]], "relaxed_in": "r²SCAN+rVV10", "before_relaxation": {"source": "a calculated one from the Alexandria database", "space_group": "C2/c", "cell": {"a": 14.018, "b": 6.666, "c": 9.753, "beta": 108.78}, "sites": [["Ag", "4e", 0, 0.4389, 0.25], ["Zr", "4a", 0, 0, 0], ["Cl", "4e", 0, 0.8437, 0.25], ["Cl", "8f", 0.1113, 0.2822, 0.4843], ["Cl", "8f", 0.1477, 0.196, 0.1231]]}}, "notes_on_the_results": {"notes": ["DFT reaches this structure both by itself and after a learned potential has taken the relaxation's first steps. No distortion of lower symmetry was looked for, except any that an order of spins or orbitals brings, so the crystal may be unstable against one.", "The crystal's relaxation moved far from the starting structure.", "Through its 3 Cl, Ag shares corners with 4 Zr. Through its 6 Cl, Zr shares corners with 4 Ag and 2 Zr (Zr–Cl–Zr 142°).", "The strongest bonds, judged by their lengths, form layers, and the shortest contact between those is Cl–Cl at 3.37 Å.", "No moments survive from a start with parallel spins.", "The band gap is indirect, from the zone-boundary point k = (0.5, 0.5, −0.5) to the zone-boundary point k = (0.5, 0.5, 0). The least direct gap lies at the zone-boundary point k = (0.5, 0.5, 0). Here k is in the reciprocal axes of the conventional cell."]}, "run_times": {"relaxation_and_ground_state": ["The learned potential PET-MAD, first guess at the structure, which DFT may not use (14 atoms): 9 s on 4 vCPUs (Intel Xeon).", "r²SCAN+rVV10 single point, 2 runs (14 atoms, 30 k-points, spin-polarised): 10 to 14 s each on 16 vCPUs (Intel Xeon).", "r²SCAN+rVV10 relaxation, 5 runs (14 atoms): from 6 s (18 k-points, 2 steps) to 25 s (30 k-points, 12 steps) on 16 vCPUs (Intel Xeon), summing to 76 s.", "r²SCAN+rVV10 single point with band energies, 2 runs (14 atoms, 30 k-points): 9 s (bands at 36 k-points) and 16 s (bands at 79 k-points) on 16 vCPUs (Intel Xeon).", "Together these used 34 vCPU-minutes."]}}